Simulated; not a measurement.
{"reaction": "Cu(hfac)2(CO) → Cu(hfac)2 + CO", "what": "Loss of CO from carbonylbis(hexafluoroacetylacetonato)copper as a neutral molecule, in the gas", "ligands": {"hfac": "hexafluoroacetylacetonato", "CO": "carbonyl"}, "about": "Each species is calculated as one uncharged molecule in vacuum, in its lowest form found, whatever its form in a real solid, liquid or vapour. Molecules are chosen to fill series, and some have never been made.", "series": ["Loss of L from Cu(hfac)2L as a neutral molecule, in the gas"], "method": {"program": "The DFT code, in Gaussian basis sets, with all electrons and scalar relativity (X2C).", "structures": "Shapes, conformers and spins were searched with the learned potential OrbMol-v2. The lowest few of each spin were then relaxed in PBE0-D3(BJ), which also gave the harmonic vibrations. That used x2c-TZVPPall on C and H, and the energies' basis on other atoms.", "energies": "Single points on those structures, each with a search for lower electronic states, in x2c-TZVPPall (quadruple zeta from K on) with added diffuse functions, and with no counterpoise correction. Open shells are unrestricted, and so is a singlet where that lowers it. Each species has the spin that is lowest in ωB97M-V, which is the main method. ωB97M(2) is a double hybrid. Its second-order term can fail badly for a partly filled d shell, above all in the first row.", "thermal_terms": "An ideal gas at 1 bar, of rigid rotors with PBE0-D3(BJ)'s unscaled harmonic vibrations. The entropy of modes under about 100 cm⁻¹ is damped by Grimme's formula. Only one conformer counts, so entropies and free energies of floppy molecules are rough. All the methods share these terms, and the spin–orbit shift.", "charges_and_bond_orders": "Intrinsic charges and spin populations come from the DFT code's own form of intrinsic atomic orbitals, and bond orders are Wiberg–Mayer indices in similar orbitals.", "spin_orbit_coupling": "Only degenerate radicals' first-order lowering is counted, from their PBE0 orbitals, or for a free atom from the DFT code's built-in PBE atom."}, "check_against_measurements": "On 25 measured binding enthalpies of neutral ligands (mostly CO on transition metals, and amines and ethers on group 13), ωB97M-V is off by a mean of 13 kJ/mol (12%), and misses the marks that were set beforehand. Its changes between like molecules are 52% off, and 23 of the 27 clear ones have the right sign. The other methods' mean errors are PBE0-D3(BJ) 14% (a miss), r²SCAN-D4 17% (a miss), ωB97M(2) 27% (a miss), CCSD(T) 9.9% on 18. CCSD(T)'s leaves out 2 cases with a free Cu atom or opposed spins, withheld by a rule made after this check showed that such values can be far off.", "check_of_the_search": "Of 139 random reactions that were searched again, with 2.5 times the effort and other random starts, 0 of 263 species and 2 of 32 saddles came out over 4 kJ/mol lower. The largest fall in a barrier was 41 kJ/mol (13%). The reaction enthalpies moved by a mean of 0.1 kJ/mol (0.04%). That leaves out 1 whose repeat hadn't ended.", "products_less_reactants": {"enthalpy_at_298_K_kJ_per_mol": {"ωB97M-V": 14.4, "PBE0-D3(BJ)": 14.5, "r²SCAN-D4": 13.7, "ωB97M(2)": 13.9}, "agreement": "The 4 values agree on its sign. They span 1 kJ/mol, or 5% of ωB97M-V's.", "its_parts_kJ_per_mol": {"ωB97M-V electronic energy": 18.2, "spin–orbit shift": 0.0, "PBE0-D3(BJ) zero-point energy": -1.9, "heating to 298 K": -2.0}, "PBE0-D3(BJ)_entropy_at_298_K_J_per_mol_K": 112, "ωB97M-V_Gibbs_energy_at_1_bar_kJ_per_mol": {"298 K": -19, "500 K": -45, "700 K": -70}, "D3(BJ)_dispersion's_part_of_PBE0's_value_kJ_per_mol": 9.3}, "the_broken_bond_in_PBE0-D3(BJ)": {"ligand": "CO", "binds": "not bonded to the centre", "distances_Å": {"Cu–C": 2.708}, "bond_order": 0.06, "ligand's_intrinsic_charge_e": 0.02, "ligand's_Bader_charge_e": 0.03, "electronic_energy_to_part_the_unrelaxed_fragments_kJ_per_mol": 19, "their_relaxation_afterwards_kJ_per_mol": {"the rest": -1, "the ligand": 0}}, "ceilings_on_the_rate": {"method": "A rough ceiling, as no path was searched: the equilibrium constant, times the rate at which the two products would rejoin if every collision of hard spheres 5 Å across did so, and at most kT/h. A barrier to rejoining, a change of spin or the need to line up makes the real rate lower, perhaps by powers of ten. It's the forward rate alone, in the high-pressure limit, so a small molecule at a reactor's pressure can be far slower, and a surface far faster. The rates aren't checked against measurements, and an error of 10 kJ/mol changes one 8-fold at 300 °C. The methods share their entropies, whose error can be tenfold too, and isn't in the spread.", "200 °C": "In every method it's at the cap that kT/h sets, 10^13.0 per s, so the energies don't limit it.", "300 °C": "In every method it's at the cap that kT/h sets, 10^13.1 per s, so the energies don't limit it.", "400 °C": "In every method it's at the cap that kT/h sets, 10^13.1 per s, so the energies don't limit it."}, "species": [{"species": "Cu(hfac)2(CO)", "name": "carbonylbis(hexafluoroacetylacetonato)copper", "formula": "C11H2CuF12O5", "spin": "doublet", "⟨S²⟩_in_ωB97M-V": 0.752, "starts_relaxed": {"by the learned potential": 48, "by DFT, until clearly higher": 3}, "in_PBE0-D3(BJ)": {"bonds_to_the_centre": [{"ligand": "hfac", "count": 2, "binds": "by 2 of its 2 possible donor atoms", "distances_Å": {"Cu–O": [1.921, 1.921]}, "sum_of_those_bonds'_orders": 0.55, "ligand's_intrinsic_charge_e": -0.66}, {"ligand": "CO", "count": 1, "binds": "not bonded to the centre", "distances_Å": {"Cu–C": 2.708}, "bond_order": 0.06, "ligand's_intrinsic_charge_e": 0.02}], "angles_degrees": {"O–Cu–O": [88, 92, 176]}, "centre's_charge_e": {"intrinsic": 1.3, "Bader": 1.29}, "centre's_intrinsic_spin_population": 0.7, "dipole_moment_D": 0.86, "highest_filled_level_eV": -8.03, "orbital_gap_eV": 4.78, "zero_point_energy_kJ_per_mol": 371.5, "entropy_at_298_K_J_per_mol_K": 800, "strongest_harmonic_infrared_bands_[cm⁻¹,km/mol]": [[1208, 985], [1240, 1053], [1279, 963], [1550, 431], [1699, 906]], "atoms_Å": "Cu 0.000 0.000 0.000; F -2.256 2.662 2.969; C -2.350 3.049 1.698; F -1.514 4.065 1.506; F -3.591 3.490 1.493; C -1.984 1.880 0.768; O -0.813 1.469 0.933; C -2.939 1.404 -0.123; C -2.639 0.356 -0.985; C -3.718 -0.135 -1.965; F -3.274 -0.051 -3.215; F -4.843 0.574 -1.877; F -4.013 -1.409 -1.708; O -1.564 -0.279 -1.079; H -3.914 1.860 -0.155; F 3.662 -3.345 -1.645; C 2.399 -2.950 -1.802; F 2.236 -2.580 -3.069; F 1.609 -3.996 -1.564; C 2.027 -1.792 -0.861; O 0.851 -1.392 -1.015; C 2.980 -1.320 0.035; C 2.682 -0.267 0.892; C 3.767 0.236 1.859; F 3.356 0.085 3.117; F 4.004 1.528 1.648; F 4.917 -0.424 1.719; O 1.602 0.358 0.997; H 3.961 -1.764 0.054; C -0.871 -1.779 1.847; O -1.237 -2.518 2.605"}}, {"species": "Cu(hfac)2", "name": "bis(hexafluoroacetylacetonato)copper", "formula": "C10H2CuF12O4", "spin": "doublet", "⟨S²⟩_in_ωB97M-V": 0.752, "starts_relaxed": {"by the learned potential": 32, "by DFT, until clearly higher": 3}, "in_PBE0-D3(BJ)": {"bonds_to_the_centre": [{"ligand": "hfac", "count": 2, "binds": "by 2 of its 2 possible donor atoms", "distances_Å": {"Cu–O": [1.911, 1.911]}, "sum_of_those_bonds'_orders": 0.57, "ligand's_intrinsic_charge_e": -0.65}], "angles_degrees": {"O–Cu–O": [88, 92, 180]}, "centre's_charge_e": {"intrinsic": 1.3, "Bader": 1.28}, "centre's_intrinsic_spin_population": 0.69, "dipole_moment_D": 0.0, "highest_filled_level_eV": -8.12, "orbital_gap_eV": 4.75, "zero_point_energy_kJ_per_mol": 356.3, "entropy_at_298_K_J_per_mol_K": 715, "strongest_harmonic_infrared_bands_[cm⁻¹,km/mol]": [[1210, 984], [1241, 1064], [1278, 992], [1544, 457], [1695, 914]], "atoms_Å": "Cu 0.000 0.000 0.000; F -4.083 0.691 1.952; C -4.118 0.530 0.632; F -5.036 1.362 0.139; F -4.506 -0.715 0.370; C -2.723 0.782 0.035; O -1.848 0.007 0.487; C -2.563 1.794 -0.903; C -1.314 2.043 -1.458; C -1.168 3.169 -2.495; F -0.293 4.074 -2.063; F -0.723 2.670 -3.646; F -2.323 3.790 -2.732; O -0.235 1.451 -1.221; H -3.410 2.387 -1.202; F 0.293 -4.092 2.025; C 1.162 -3.189 2.472; F 2.317 -3.809 2.710; F 0.708 -2.704 3.625; C 1.311 -2.052 1.448; O 0.232 -1.460 1.210; C 2.563 -1.794 0.903; C 2.726 -0.773 -0.025; C 4.124 -0.511 -0.609; F 5.040 -1.346 -0.119; F 4.507 0.732 -0.328; F 4.098 -0.655 -1.931; O 1.851 0.003 -0.475; H 3.410 -2.388 1.201"}}, {"species": "CO", "name": "carbon monoxide", "formula": "CO", "smiles": "[C-]#[O+]", "spin": "singlet"}], "notes_on_the_results": {"remarks": ["In the lowest form found, CO is only loosely held, over 1.3 times the sum of the covalent radii from the centre."]}, "run_times": ["search over shapes, conformers and spins, with the learned potential OrbMol-v2, 3 runs (2 to 31 atoms): 11 to 463 s each on 4 vCPUs (AMD EPYC, Intel Xeon).", "PBE0-D3(BJ) relaxations and vibrations, in the DFT code, 2 runs (29 to 31 atoms): 4,206 to 7,568 s each on 16 vCPUs (AMD EPYC).", "single points in four functionals, with PBE0's charges and bond orders, in the DFT code, 2 runs (29 to 31 atoms): 487 to 826 s each on 16 vCPUs (AMD EPYC).", "PBE0-D3(BJ) relaxations and vibrations, in the DFT code (2 atoms): 6 s on 4 vCPUs (AMD EPYC).", "single points in four functionals, with PBE0's charges and bond orders, in the DFT code (2 atoms): 9 s on 4 vCPUs (AMD EPYC).", "PBE0-D3(BJ) single points of the two unrelaxed fragments, in the DFT code (29 atoms): 53 s on 16 vCPUs (AMD EPYC)."]}